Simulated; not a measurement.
{"formula": "NaBiSn2Br8", "space_group": "P2/m", "property": "orbital make-up of the electronic states", "method": {"name": "r²SCAN+rVV10, with Löwdin's projections of the states", "program": "our DFT code", "known_error": "In our tests on 61 crystals, our DFT code and VASP agreed within 0.05 eV on a centre and 1 point on a share nine times in ten, but another choice of orbitals often changes a share by 10 to 60% of itself, and typically moves a centre by 0.1 eV, or by 0.3 for an early metal's d and 0.7 for a metal's p."}, "notes": ["Our DFT code projects the states on free atoms' orbitals, made orthogonal by Löwdin's method, and our own script averages over energy, so counts and shares are approximate.", "A shell's centre is the mean energy of the middle 80% of its filled states, over all its element's atoms, and its marks are the means around their 10% and 90% points. Its count includes its share of the bonds, so a formally empty shell has one too.", "Energies are from the valence-band top, and states are counted down to −17 eV. A shell may have gaps between its marks, so its centre is a mean and needn't be a level. Weight in a distant band can pull a mark far out, and the centre too.", "The shares of the highest filled and the lowest empty state are means over any states that are degenerate with them. Those within 0.3 eV can differ, since a flatter band nearby can outweigh that state.", "The rest of the states lies in shells that aren't named, such as most elements' outer s, or in no orbital, as between the atoms. Most metals' empty p shells aren't projected on, so their neighbours' counts and shares take in part of that weight.", "These states are calculated without spin–orbit coupling, which would split Bi 6p, Br 4p and Sn 5p.", "The remaining notes are on the crystal's structure and ground state.", "Without spin–orbit coupling, the gap in r²SCAN+rVV10 of a compound of Pb, Bi or Po can be far wider than the real one, as it is in PbTe and Bi₂Te₃.", "With spin–orbit coupling a gap in r²SCAN+rVV10 is usually too narrow, so it needn't be nearer the real one than the gap without."], "structure": {"cell": {"a": 6.684, "b": 8.534, "c": 7.075, "beta": 91.08}, "sites": [["Na", "1a", 0, 0, 0], ["Bi", "1b", 0, 0.5, 0], ["Sn", "2l", 0.5, 0.244, 0.5], ["Br", "2m", 0.2571, 0, 0.6503], ["Br", "2n", 0.2288, 0.5, 0.6629], ["Br", "4o", 0.2495, 0.2529, 0.1475]], "relaxed_in": "r²SCAN+rVV10", "starting_structure": "a calculated one from the Alexandria database"}, "values": {"filled_shells": {"Bi 6s": {"electrons_per_atom": 2.0, "centre_eV": -10.37, "lower_mark_eV": -13.5, "upper_mark_eV": -4.0}, "Bi 6p": {"electrons_per_atom": 2.0, "centre_eV": null, "lower_mark_eV": null, "upper_mark_eV": -2.8}, "Sn 5s": {"electrons_per_atom": 1.9, "centre_eV": -5.18, "lower_mark_eV": -7.5, "upper_mark_eV": -0.5}, "Sn 5p": {"electrons_per_atom": 1.4, "centre_eV": null, "lower_mark_eV": null, "upper_mark_eV": -2.5}, "Br 4p": {"electrons_per_atom": 5.4, "centre_eV": -2.46, "lower_mark_eV": -4.3, "upper_mark_eV": -1.3}}, "shares_within_0.3_eV_of_the_valence_band_top_percent": {"Br 4p": 68, "Sn 5s": 26, "Bi 6s": 2, "Bi 6p": 1, "Sn 5p": 1, "the rest": 1}, "shares_within_0.3_eV_of_the_conduction_band_bottom_percent": {"Bi 6p": 39, "Sn 5p": 33, "Br 4p": 17, "Sn 5s": 1, "the rest": 11}, "shares_of_the_highest_filled_state_percent": {"Br 4p": 69, "Sn 5s": 26, "Bi 6s": 5, "the rest": 1}, "shares_of_the_lowest_empty_state_percent": {"Sn 5p": 41, "Bi 6p": 38, "Br 4p": 10, "the rest": 11}}, "ground_state": {"method": "r²SCAN+rVV10", "program": "our DFT code", "energy_above_hull_meV_per_atom": 37, "magnetic_order": "none"}, "notes_on_the_results": {"notes": ["Part of Bi 6p lies far down, among the s bands, which pull its lower mark down to −13.5 eV, and can pull its centre too, which comes out at −4.86 eV, so neither is given as a value.", "Part of Sn 5p lies far down, among the s bands, which pull its lower mark down to −14.8 eV, and can pull its centre too, which comes out at −4.61 eV, so neither is given as a value."]}, "run_times": {"this_property": ["Our DFT code, r²SCAN+rVV10 single point with density of states (12 atoms, 48 k-points, 504-point k-mesh for the density of states): 55 s on 16 vCPUs (Intel Xeon)."]}}